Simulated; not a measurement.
{"formula": "BaCaVF7", "space_group": "P2_1/c", "property": "band gap and magnetic moments under pressure", "method": {"name": "r²SCAN+U (U = 1 eV on V), from cells of slightly less and more volume with the shape and atoms relaxed, at 0 K", "program": "dft", "known_error": "In our tests of r²SCAN on nine mostly stiff crystals without moments, the gap's dE/d ln V was on average 1.0 eV from the measured one and its dE/dP 7 meV per GPa, though a soft crystal's error per GPa can be many times that, and those tests say nothing of a magnet's slopes."}, "notes": ["The remaining notes are on the crystal's structure and ground state.", "In our tests on five chlorides and bromides, the gap in r²SCAN with a U was up to 1.5 eV too narrow. We have tested no fluoride, whose gap may be several eV too narrow.", "r²SCAN+U can choose the wrong magnetic order, or give one to a crystal that really has none."], "caution": "Some of these results are doubtful; see the notes after them.", "values": {"gap_slope_with_pressure_meV_per_GPa": -1.9, "gap_slope_with_log_volume_eV": 0.11, "least_direct_gap_slope_with_log_volume_eV": 0.11, "log_moment_slope_with_log_volume": 0.01, "hydrostatic_bulk_modulus_GPa": 56.4}, "structure": {"cell": {"a": 5.571, "b": 10.867, "c": 9.439, "beta": 92.04}, "sites": [["Ba", "4e", 0.2296, 0.155, 0.4761], ["Ca", "4e", 0.2175, 0.5731, 0.3643], ["V", "4e", 0.3035, 0.6532, 0.7052], ["F", "4e", 0.0248, 0.7372, 0.7726], ["F", "4e", 0.1046, 0.5206, 0.1458], ["F", "4e", 0.151, -0.0101, 0.1086], ["F", "4e", 0.2218, 0.7355, 0.5278], ["F", "4e", 0.4118, 0.1084, 0.897], ["F", "4e", 0.4031, 0.5568, 0.8632], ["F", "4e", 0.4985, 0.7047, 0.2789]], "relaxed_in": "r²SCAN+U (U = 1 eV on V)", "starting_structure": "a calculated one from the Materials Project"}, "ground_state": {"method": "r²SCAN+U", "program": "dft", "energy_above_hull_meV_per_atom": 30, "band_gap_eV": 1.88, "magnetic_order": "ferromagnetic", "kind_of_order_is_decided_in_this_method": false}, "notes_on_the_results": {"notes": ["With 2% less and more volume (steps of 0.02 in ln V), and the shape and atoms relaxed, in the same magnetic order, the pressure changes by +1.19 and −1.06 GPa, which is a bulk modulus of 56.4 GPa. Each 1% of volume changes a by 0.45%, b by 0.25% and c by 0.30%, and the angles too.", "The r²SCAN+U gap changes by −2 meV when squeezed and by +2 meV when stretched, so dE/d ln V is 0.11 eV and dE/dP is −1.9 meV per GPa.", "The gap stays direct, so the least direct gap has nearly the same slope.", "The integral of the spin density's size, which is 0.21 μB per atom, changes by −0.02% when squeezed and by +0.02% when stretched, so d ln m/d ln V is 0.01. The net moment doesn't change.", "A slope of under 1 eV in the volume is within the method's error, so even its sign is unsure.", "The remaining notes are on the crystal's structure and ground state.", "The crystal's relaxation moved far from the starting structure.", "The magnetic order is undecided, since the lowest states are too close to rank with confidence."]}, "run_times": {"this_property": ["r²SCAN+U relaxation in a fixed cell, 7 runs (40 atoms, 72 k-points, spin-polarised): from 72 s (3 steps) to 3.1 min (5 steps) on 16 vCPUs (AMD EPYC), summing to 16 min.", "r²SCAN+U single point with band energies, 3 runs (40 atoms, 72 k-points, bands at 72 k-points, spin-polarised): 94 s to 2.4 min each on 16 vCPUs, summing to 5.6 min.", "Together these used 5.8 vCPU-hours."]}}